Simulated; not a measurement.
{"formula": "Li7Ni5O12", "space_group": "C2", "property": "relaxed structure and formation energy", "method": {"name": "r²SCAN+U (U = 2.4 eV on Ni)", "program": "dft", "known_error": "On oxides and halides with a U in our tests, it missed measured formation enthalpies by 0.03 eV per atom and volumes by 1% on average. Its competing phases and elements may have used any of our builds. Put on one zero, their energies agreed within 0.13 meV per atom in nine of ten, but about one magnetic run in fifty ended in another state."}, "notes": ["A learned potential took the relaxation's first steps, and DFT finished it. No distortion of lower symmetry was looked for, except any that an order of spins or orbitals brings, so the crystal may be unstable against one.", "The hull is built from a list of measured and predicted phases of these elements, in the same method. Most of those were relaxed by a learned potential and then loosely by DFT, which in a few left the potential's cell as it was.", "The energies of the metals with a U, and of O₂, F₂ and Cl₂, each have a shift that is fitted to measured formation enthalpies.", "A label such as Li1 counts that element's sites, in the structure's order.", "The formation energy is relative to bcc Li, Ni's fitted energy and O₂'s fitted energy.", "The relaxed crystal is itself among the listed phases, one from the Materials Project.", "Its gap is called direct or indirect in the zone of the magnetic cell, which is twice as large as the crystal's primitive cell and folds its bands.", "In our tests on oxides of divalent Mn or Ni, the gap in r²SCAN with a U was mostly too narrow, by up to 1.8 eV.", "r²SCAN+U can choose the wrong magnetic order, or give one to a crystal that really has none."], "caution": "Some of these results are doubtful; see the notes after them.", "values": {"formation_energy_eV_per_atom": -1.551, "energy_above_hull_meV_per_atom": 7, "band_gap_eV": 0.67, "gap_is_direct": false, "least_direct_gap_eV": 0.7, "density_g_per_cm3": 4.54, "volume_Å3_per_atom": 8.13, "magnetic_order": "antiferromagnetic", "kind_of_order_is_decided_in_this_method": true, "net_moment_μB_per_formula_unit": 0.0, "dimensions_of_bonding": 3, "is_polar": true, "nearest_neighbours_Å": {"Ni–O": 1.87, "Li–O": 1.99}, "neighbours": {"Li1": "6 O (4 at 2.04 and 2 at 2.05 Å) [LiO₆ octahedron, angles 82 to 97°]", "Li2, Li3 and Li4": "6 O at 1.99 to 2.23 Å [LiO₆ octahedron, uneven bonds, angles 80 to 98°]", "Ni1, Ni2 and Ni3": "6 O at 1.87 to 1.89 Å [NiO₆ octahedron, angles 82 to 93°]", "Ni4": "6 O (2 at 2.02, 2 at 2.03 and 2 at 2.04 Å) [NiO₆ octahedron, angles 82 to 97°]", "Ni5": "6 O (2 at 1.87, 2 at 1.98 and 2 at 2.01 Å) [NiO₆ octahedron, angles 82 to 94°]", "O1, O4 and O5": "2 Ni at 1.88 to 1.89 Å and 4 Li at 1.99 to 2.15 Å", "O2 and O6": "3 Ni at 1.87 to 2.03 Å and 3 Li at 1.99 to 2.17 Å", "O3": "3 Ni (1 at 1.87, 1 at 1.89 and 1 at 2.04 Å) and 3 Li (1 at 2.04, 1 at 2.18 and 1 at 2.23 Å)"}, "shortest_distances_of_other_pairs_Å": {"Li–Li": 2.75, "Ni–Ni": 2.81, "Li–Ni": 2.82}, "lowest_mixture_of_other_formulas": [{"formula": "Li2NiO3", "space_group": "C2/m", "share_of_atoms": 0.875, "formation_energy_eV_per_atom": -1.604, "structure_is_from": "the Materials Project"}, {"formula": "NiO", "space_group": "Fm-3m", "share_of_atoms": 0.125, "formation_energy_eV_per_atom": -1.234, "structure_is_from": "the Materials Project"}], "energy_above_that_mixture_meV_per_atom": 7}, "structure": {"cell": {"a": 4.886, "b": 8.528, "c": 9.516, "beta": 100}, "sites": [["Li", "2a", 0, 0, 0], ["Li", "4c", 0.2439, 0.0046, 0.7534], ["Li", "4c", 0.244, 0.8334, 0.2464], ["Li", "4c", 0.2451, 0.1633, 0.247], ["Ni", "2a", 0, 0.3335, 0], ["Ni", "2a", 0, 0.6667, 0], ["Ni", "2b", 0, 0.1636, 0.5], ["Ni", "2b", 0, 0.4995, 0.5], ["Ni", "2b", 0, 0.829, 0.5], ["O", "4c", 0.1034, 0.4998, 0.8892], ["O", "4c", 0.1128, 0.0068, 0.3841], ["O", "4c", 0.142, 0.3196, 0.3912], ["O", "4c", 0.1415, 0.1802, 0.8907], ["O", "4c", 0.1416, 0.8202, 0.8897], ["O", "4c", 0.1497, 0.6686, 0.3837]], "relaxed_in": "r²SCAN+U (U = 2.4 eV on Ni)", "before_relaxation": {"source": "a calculated one from the Alexandria database", "space_group": "C2", "cell": {"a": 4.939, "b": 8.613, "c": 9.636, "beta": 99.95}, "sites": [["Li", "2a", 0, 0, 0], ["Li", "4c", 0.2431, 0.0043, 0.7537], ["Li", "4c", 0.2445, 0.834, 0.2468], ["Li", "4c", 0.245, 0.163, 0.2471], ["Ni", "2a", 0, 0.3335, 0], ["Ni", "2a", 0, 0.6668, 0], ["Ni", "2b", 0, 0.1632, 0.5], ["Ni", "2b", 0, 0.4994, 0.5], ["Ni", "2b", 0, 0.8288, 0.5], ["O", "4c", 0.1025, 0.4998, 0.8893], ["O", "4c", 0.1134, 0.0065, 0.3842], ["O", "4c", 0.1411, 0.3192, 0.3914], ["O", "4c", 0.1422, 0.1807, 0.8912], ["O", "4c", 0.1424, 0.8198, 0.89], ["O", "4c", 0.1507, 0.6683, 0.3843]]}}, "notes_on_the_results": {"notes": ["Through its 6 O, Li1 shares edges with 6 Li and 6 Ni, and corners with 6 Li (Li–O–Li 170 to 171°). Through their 6 O, Li2 to Li4 each share edges with 7 Li and 5 Ni, and corners with 1 Li (Li–O–Li 170 to 171°) and 5 Ni. Through their 6 O, Ni1 and Ni2 each share edges with 9 Li and 3 Ni, and corners with 6 Li. Through their 6 O, Ni3 to Ni5 each share edges with 6 Li and 6 Ni, and corners with 6 Li.", "Another structure of this formula, one built by analogy with a form of Li₇Co₅O₁₂, in space group C2/m, lies 4 meV per atom above the crystal, which counts as a tie, and has nearly the same volume.", "Occupations of the d shells' natural orbitals, out of 1 for each spin, with U = 2.4 eV on Ni: Ni1, majority 1.00 × 3, 0.54, 0.53 and minority 1.00 × 3, 0.53, 0.52; Ni2, 1.00 × 3, 0.53 × 2 in both spins; Ni3, majority 1.00 × 3, 0.54, 0.53 and minority 1.00 × 3, 0.53, 0.52; Ni4, majority 1.00 × 3, 0.99 × 2 and minority 0.99 × 2, 0.98, 0.17 × 2. Other sites are left out.", "The electrons with a U may settle in several states, and this is the lowest that a search found in this cell."]}, "run_times": {"relaxation_and_ground_state": ["The learned potential PET-OMat, first guess at the structure, which DFT may not use (24 atoms): 8 s on 4 vCPUs (AMD EPYC).", "r²SCAN+U single point, 9 runs (24 atoms): from 23 s (48 k-points, spin-polarised) to 2.4 min (50 k-points, spin-polarised) on 4 vCPUs, summing to 9.2 min.", "r²SCAN+U single point, 22 runs (spin-polarised): from 11 s (48 atoms, 16 k-points, light settings) to 3.9 min (48 atoms, 54 k-points, light settings) on 16 vCPUs, summing to 24 min.", "r²SCAN+U search for the lowest filling of the orbitals, 2 runs (24 atoms, 12 k-points, spin-polarised, light settings): 39 s to 1.8 min each on 4 vCPUs.", "r²SCAN+U search for the lowest filling of the orbitals (48 atoms, 12 k-points, spin-polarised, light settings): 57 s on 16 vCPUs (Intel Xeon).", "r²SCAN+U relaxation (24 atoms, 108 k-points, spin-polarised, 8 steps): 58 s on 16 vCPUs (Intel Xeon).", "r²SCAN+U single point with band energies, 3 runs (48 atoms, 128 k-points, spin-polarised): from 2.5 min (bands at 15 k-points) to 3.5 min (bands at 91 k-points) on 16 vCPUs, summing to 8.8 min.", "Together these used 10 vCPU-hours."]}}